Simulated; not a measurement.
{"film": "amorphous SiO₂ of ordinary density, built by bond switching", "gas": "HCl", "bond": "Si–O", "reaction": "Si–O + HCl → Si–Cl + H–O", "method": "Plane-wave PAW DFT in VASP 6.6.1, at Γ, in fixed periodic cells with one molecule and no spin. The learned potential PET-MAD, with D3(BJ), proposed paths from each bond's roomiest sides, chose the bonds that DFT repeats, and chose the optimiser's steps. r²SCAN+rVV10 converged every minimum and saddle on its own forces at 400 eV, and relaxed down both sides of each saddle. Vibrations, and the energies that an outcome or a doubt quotes, are also at those settings. The other energies are single points at those structures, at 600 eV and with harder PAW datasets for most non-metals, in r²SCAN+rVV10, r²SCAN, rev-vdW-DF2 and PBE0-D3(BJ), of which the last three may prefer other structures. The top and the products were also tried as a triplet and with opposed spins, in r²SCAN+rVV10.", "cells": "The film is modelled by 5 periodic cells, with no surface, which were chosen from 12 for a low energy and a wide gap. Each was built from chosen groups, with no dangling bond, by Wooten, Winer and Weaire's bond switching on our own rough springs, at a chosen 2.2 g/cm³, so its chemistry is assumed, and a deposited film has more defects. The learned potential PET-MAD-S 1.6 then relaxed each, with or without a brief anneal, and kept whichever of 50 or more local disturbances lowered it, and r²SCAN+rVV10 relaxed it to zero stress. This record uses 3 of them, with their atoms relaxed again in VASP.", "atoms_in_a_cell": {"Si": 36, "O": 72}, "check_against_measurements": "These reactions missed our check against the literature, which is thin, and covers only H₂O and H₂ at Si–O, Ge–O, Si–Si and Si–N. With zero-point energies, r²SCAN+rVV10's lowest energies of reaction were 0.5 to 1.6 eV under four measured enthalpies, in silica, a sodium silicate and amorphous silicon, with one sign right. That mean error of 1.1 eV, or 530% of their size, misses both our first mark of 35% and the looser 0.3 eV that replaced it. Looking afterwards, we found each measured value between our lowest and typical ones, so these quickly made cells' most strained bonds are probably weaker than those that such measurements see. Only two of three measured orders were right, as H₂ came out harder to free from silicon than from its nitride. Two barriers met their mark of 25% on average, which says little: H₂'s release from silicon was 36% too high, and SiO₂'s typical barrier for H₂O matched a value that a model only extrapolates from the growth of cracks.", "known_errors": "In 14 such reactions of small molecules, all four functionals put the top too low against CCSD(T), by 0.16 to 0.23 eV on average (12 to 18%). So their agreement doesn't bound the error, and a rate may be 10³ to 10⁴ times too high at 25 °C, though tunnelling would raise the true one. Their energies of reaction were 0.03 to 0.05 eV off (4 to 8%). At 26 bonds in films, none of them a sulphide or selenide, our second DFT code agreed in r²SCAN+rVV10 to about 0.01 eV (1 to 2%). So did a 2×2×2 mesh, but for In₂O₃ and silicon's Si–Si, where it was 0.05 to 0.08 eV higher (3 to 13%). The search can miss the molecule's lowest pose near a bond, which leaves a barrier too low. The rest is by the learned potential. In a cell twice as wide, tops moved by 0.05 eV on average (3%) and products by 0.08 eV (13%), mostly down. The choice of random bonds leaves a typical value unsure by about 0.2 eV (11% of a top, and 27% of an energy of reaction), and a lowest value depends on these cells' few most strained bonds. In eight cases of silicon's compounds with no metal, a search with twice the effort moved no lowest or median top or energy of reaction by over 0.07 eV (7% of their mean size).", "definitions": "The molecule H–Y splits across one of the film's bonds M–X, to give M–Y and X–H. Here M is Si, X is O, and Y is the molecule's Cl. Energies over the free gas include the strain of making room in a cell of fixed volume, which a surface would spare, and which can outweigh the bonds' own energies in a dense film or for a large molecule. The molecule reacts alone, inside the film. A second molecule, a surface, a charge or a radical can lower the barrier greatly. Other reactions, as where H goes to an atom that isn't bonded to M, weren't searched, and may be easier or end lower. These products too may lie lower once they have moved further apart. The top is the path's highest saddle, and the barrier counts from the lowest minimum found before it, which is usually the intact molecule near the bond or bound to M. Its way through the film to that minimum isn't included, and may be the slower step. The potential also proposed other forms of the molecule and of the products near the path's two ends, and the ways between those and the path weren't followed. The energy of reaction is that of the products' lowest form found. Where the film relaxed lower once the gas was taken away, energies count from that. Rates are for one bond, by harmonic transition-state theory, with no tunnelling or back reaction. Only the molecule, M, X and X's own H vibrate, none more softly than 60 cm⁻¹. A prefactor goes with the barrier as given, and so holds the zero-point term. The rate at 1 bar is the rate once there times the chance that a molecule is there, in equilibrium with an ideal gas, and free energies have each gas at 1 bar. The film needn't last at these temperatures.", "search": "The cells have 432 such bonds. The potential searched 24 at random, and 24 more whose tops or products were their cell's lowest in a quicker look at the rest. At the random ones it found a saddle at 22 and products that didn't last at 2. Those counts aren't DFT's.", "summary_eV": {"the lowest top over the free gas": {"r²SCAN+rVV10": 0.47, "r²SCAN": 0.77, "rev-vdW-DF2": 0.54, "PBE0-D3(BJ)": 0.54, "note": "M and X stay bonded."}, "the barrier at the bond with the lowest top": {"r²SCAN+rVV10": 0.6, "r²SCAN": 0.6, "rev-vdW-DF2": 0.53, "PBE0-D3(BJ)": 0.62, "note": "M and X stay bonded."}, "the lowest energy of reaction": {"r²SCAN+rVV10": -0.23, "r²SCAN": 0.04, "rev-vdW-DF2": 0.0, "PBE0-D3(BJ)": -0.2}, "a typical top over the free gas": {"r²SCAN+rVV10": 1.79, "r²SCAN": 2.08, "rev-vdW-DF2": 1.82, "PBE0-D3(BJ)": 1.83, "note": "It's over 3 bonds. M and X stay bonded at 2 of them."}, "a typical barrier": {"r²SCAN+rVV10": 1.82, "r²SCAN": 1.84, "rev-vdW-DF2": 1.76, "PBE0-D3(BJ)": 1.82, "note": "It's over 3 bonds. M and X stay bonded at 2 of them."}, "a typical energy of reaction": {"r²SCAN+rVV10": 1.16, "r²SCAN": 1.44, "rev-vdW-DF2": 1.18, "PBE0-D3(BJ)": 1.16, "note": "It's over 3 bonds. M and X stay bonded at 2 of them."}}, "methods_agree_on": {"the sign of the lowest energy of reaction": false, "the sign of a typical energy of reaction": true, "the order of the bonds' tops": true, "the order of their energies of reaction": true}, "bonds": [{"cell": 1, "atoms_M_and_X": [28, 58], "chosen_for": "being typical", "outcome": "The path has one saddle. The barrier counts from another minimum of the molecule's, which lies 0.11 eV under the path's start. M and X stay bonded in the products.", "over_the_free_gas_and_the_bare_film_eV": {"before the top": {"r²SCAN+rVV10": -0.41, "r²SCAN": -0.17, "rev-vdW-DF2": -0.38, "PBE0-D3(BJ)": -0.41}, "top": {"r²SCAN+rVV10": 1.7, "r²SCAN": 1.98, "rev-vdW-DF2": 1.71, "PBE0-D3(BJ)": 1.71}, "products": {"r²SCAN+rVV10": 1.23, "r²SCAN": 1.5, "rev-vdW-DF2": 1.25, "PBE0-D3(BJ)": 1.21}}, "barrier_eV": {"r²SCAN+rVV10": 2.12, "r²SCAN": 2.15, "rev-vdW-DF2": 2.09, "PBE0-D3(BJ)": 2.12}, "r²SCAN+rVV10": {"zero-point_energies_to_add_eV": {"before the top": 0.05, "top": 0.12, "products": 0.13}, "top's_imaginary_wavenumber_with_the_rest_of_the_film_held_per_cm": 384, "bare_film": {"M's_neighbours_Å": "O 1.62, O 1.62, O 1.62, O 1.62", "X's_neighbours_Å": "Si 1.62, Si 1.63", "angles_at_X_from_M_degrees": [156], "distances_Å": {"M–X": 1.62}, "Bader_charges": {"M": 3.27, "X": -1.63}, "gap_at_Γ_eV": {"r²SCAN+rVV10": 6.32, "PBE0-D3(BJ)": 8.32}}, "before the top": {"distances_Å": {"M–X": 1.62, "M–Y": 3.73, "Y–H": 1.29, "X–H": 4.35}, "Bader_charges": {"M": 3.27, "X": -1.63, "Y": -0.33, "H": 0.32}, "Y's_neighbours_Å": "H 1.29", "gap_at_Γ_eV": {"r²SCAN+rVV10": 5.91, "PBE0-D3(BJ)": 7.72}}, "top": {"distances_Å": {"M–X": 1.84, "M–Y": 2.34, "Y–H": 2.76, "X–H": 0.98}, "Bader_charges": {"M": 3.21, "X": -1.49, "Y": -0.77, "H": 0.66}, "gap_at_Γ_eV": {"r²SCAN+rVV10": 4.76, "PBE0-D3(BJ)": 6.55}}, "products": {"distances_Å": {"M–X": 1.81, "M–Y": 2.23, "Y–H": 3.67, "X–H": 1.03}, "Bader_charges": {"M": 3.22, "X": -1.55, "Y": -0.77, "H": 0.68}, "Y's_neighbours_Å": "Si 2.23", "gap_at_Γ_eV": {"r²SCAN+rVV10": 4.92, "PBE0-D3(BJ)": 6.72}}, "atoms_about_M_at_the_top_Å": "Si(M) 0.00 0.00 0.00; O -0.48 -1.54 0.17; O 1.23 0.60 -0.88; O 0.85 0.09 1.44; O(X) -1.17 1.33 0.52; H(H) -0.90 2.09 -0.04; Cl(Y) -1.26 0.16 -1.97; Si 2.37 -0.20 -1.69; Si -1.70 -2.44 -0.39; Si -2.73 1.59 1.20; O -0.01 2.21 2.91; O 0.82 3.56 0.71; O -3.03 0.35 2.13; O -3.77 1.85 0.02; O -2.54 2.90 2.07", "rates": {"25 °C": {"log10_prefactor_per_s": 10.6, "log10_rate_once_there_per_s": -25.2, "log10_rate_at_1_bar_per_s": -25.6, "its_range_over_the_methods": [-30.2, -25.6], "free_energy_of_reaction_eV": 1.81}, "400 °C": {"log10_prefactor_per_s": 11.2, "log10_rate_once_there_per_s": -4.7, "log10_rate_at_1_bar_per_s": -8.3, "its_range_over_the_methods": [-10.4, -8.3], "free_energy_of_reaction_eV": 2.41}, "900 °C": {"log10_prefactor_per_s": 11.4, "log10_rate_once_there_per_s": 2.3, "log10_rate_at_1_bar_per_s": -2.3, "its_range_over_the_methods": [-3.5, -2.3], "free_energy_of_reaction_eV": 3.18}}}}, {"cell": 2, "atoms_M_and_X": [11, 76], "chosen_for": "being typical", "outcome": "The path has one saddle. The barrier counts from another minimum of the molecule's, which lies 0.16 eV under the path's start. M and X stay bonded in the products.", "over_the_free_gas_and_the_bare_film_eV": {"before the top": {"r²SCAN+rVV10": 0.67, "r²SCAN": 0.97, "rev-vdW-DF2": 0.81, "PBE0-D3(BJ)": 0.73}, "top": {"r²SCAN+rVV10": 1.77, "r²SCAN": 2.08, "rev-vdW-DF2": 1.81, "PBE0-D3(BJ)": 1.83}, "products": {"r²SCAN+rVV10": 1.16, "r²SCAN": 1.46, "rev-vdW-DF2": 1.22, "PBE0-D3(BJ)": 1.15}}, "barrier_eV": {"r²SCAN+rVV10": 1.1, "r²SCAN": 1.11, "rev-vdW-DF2": 1.0, "PBE0-D3(BJ)": 1.1}, "r²SCAN+rVV10": {"zero-point_energies_to_add_eV": {"before the top": 0.09, "top": 0.09, "products": 0.15}, "top's_imaginary_wavenumber_with_the_rest_of_the_film_held_per_cm": 99, "bare_film": {"M's_neighbours_Å": "O 1.61, O 1.61, O 1.62, O 1.63", "X's_neighbours_Å": "Si 1.61, Si 1.62", "angles_at_X_from_M_degrees": [146], "distances_Å": {"M–X": 1.61}, "Bader_charges": {"M": 3.27, "X": -1.63}, "gap_at_Γ_eV": {"r²SCAN+rVV10": 6.28, "PBE0-D3(BJ)": 8.31}}, "before the top": {"distances_Å": {"M–X": 1.6, "M–Y": 3.16, "Y–H": 1.28, "X–H": 3.85}, "Bader_charges": {"M": 3.27, "X": -1.63, "Y": -0.27, "H": 0.29}, "Y's_neighbours_Å": "H 1.28", "gap_at_Γ_eV": {"r²SCAN+rVV10": 5.74, "PBE0-D3(BJ)": 7.59}}, "top": {"distances_Å": {"M–X": 1.79, "M–Y": 2.47, "Y–H": 1.7, "X–H": 1.06}, "Bader_charges": {"M": 3.21, "X": -1.54, "Y": -0.68, "H": 0.62}, "gap_at_Γ_eV": {"r²SCAN+rVV10": 5.43, "PBE0-D3(BJ)": 7.23}}, "products": {"distances_Å": {"M–X": 2.09, "M–Y": 2.08, "Y–H": 3.52, "X–H": 0.97}, "Bader_charges": {"M": 3.2, "X": -1.47, "Y": -0.74, "H": 0.66}, "Y's_neighbours_Å": "Si 2.08", "gap_at_Γ_eV": {"r²SCAN+rVV10": 5.64, "PBE0-D3(BJ)": 7.52}}, "atoms_about_M_at_the_top_Å": "Si(M) 0.00 0.00 0.00; O -0.33 0.07 -1.58; O -0.09 -1.55 0.48; O -1.26 0.59 0.87; O(X) 1.79 -0.08 -0.07; H(H) 1.87 0.95 -0.33; Cl(Y) 0.91 2.30 0.01; Si -2.81 0.81 0.43; Si -1.22 -2.70 0.39; Si 3.12 -0.39 0.91; O 2.60 -0.61 2.41; O -0.39 3.25 2.43; O 3.76 -1.71 0.26; O 4.03 0.93 0.73; O 2.24 2.72 -2.60; O -1.23 4.30 0.09; Si -0.41 4.54 1.44; O 1.05 5.11 0.99", "rates": {"25 °C": {"log10_prefactor_per_s": 12.4, "log10_rate_once_there_per_s": -6.2, "log10_rate_at_1_bar_per_s": -26.3, "its_range_over_the_methods": [-31.5, -26.3], "free_energy_of_reaction_eV": 1.75}, "400 °C": {"log10_prefactor_per_s": 12.3, "log10_rate_once_there_per_s": 4.1, "log10_rate_at_1_bar_per_s": -9.0, "its_range_over_the_methods": [-11.4, -9.0], "free_energy_of_reaction_eV": 2.34}, "900 °C": {"log10_prefactor_per_s": 12.3, "log10_rate_once_there_per_s": 7.5, "log10_rate_at_1_bar_per_s": -3.1, "its_range_over_the_methods": [-4.4, -3.1], "free_energy_of_reaction_eV": 3.08}}}}, {"cell": 2, "atoms_M_and_X": [27, 59], "chosen_for": "a low top", "outcome": "The path has one saddle. M and X stay bonded in the products.", "over_the_free_gas_and_the_bare_film_eV": {"before the top": {"r²SCAN+rVV10": -0.13, "r²SCAN": 0.17, "rev-vdW-DF2": 0.01, "PBE0-D3(BJ)": -0.08}, "top": {"r²SCAN+rVV10": 0.47, "r²SCAN": 0.77, "rev-vdW-DF2": 0.54, "PBE0-D3(BJ)": 0.54}, "products": {"r²SCAN+rVV10": 0.16, "r²SCAN": 0.47, "rev-vdW-DF2": 0.17, "PBE0-D3(BJ)": 0.21}}, "barrier_eV": {"r²SCAN+rVV10": 0.6, "r²SCAN": 0.6, "rev-vdW-DF2": 0.53, "PBE0-D3(BJ)": 0.62}, "r²SCAN+rVV10": {"zero-point_energies_to_add_eV": {"before the top": 0.06, "top": 0.0, "products": 0.15}, "top's_imaginary_wavenumber_with_the_rest_of_the_film_held_per_cm": 360, "bare_film": {"M's_neighbours_Å": "O 1.61, O 1.62, O 1.62, O 1.64", "X's_neighbours_Å": "Si 1.62, Si 1.64", "angles_at_X_from_M_degrees": [122], "distances_Å": {"M–X": 1.62}, "Bader_charges": {"M": 3.26, "X": -1.61}, "gap_at_Γ_eV": {"r²SCAN+rVV10": 6.28, "PBE0-D3(BJ)": 8.31}}, "before the top": {"distances_Å": {"M–X": 1.64, "M–Y": 3.5, "Y–H": 1.29, "X–H": 1.88}, "Bader_charges": {"M": 3.26, "X": -1.61, "Y": -0.37, "H": 0.38}, "Y's_neighbours_Å": "H 1.29", "gap_at_Γ_eV": {"r²SCAN+rVV10": 5.93, "PBE0-D3(BJ)": 7.78}}, "top": {"distances_Å": {"M–X": 1.73, "M–Y": 2.58, "Y–H": 1.63, "X–H": 1.14}, "Bader_charges": {"M": 3.22, "X": -1.55, "Y": -0.64, "H": 0.6}, "gap_at_Γ_eV": {"r²SCAN+rVV10": 5.48, "PBE0-D3(BJ)": 7.27}}, "products": {"distances_Å": {"M–X": 1.82, "M–Y": 2.19, "Y–H": 2.33, "X–H": 1.0}, "Bader_charges": {"M": 3.22, "X": -1.55, "Y": -0.76, "H": 0.7}, "Y's_neighbours_Å": "Si 2.19", "gap_at_Γ_eV": {"r²SCAN+rVV10": 5.42, "PBE0-D3(BJ)": 7.24}}, "atoms_about_M_at_the_top_Å": "Si(M) 0.00 0.00 0.00; O -0.04 0.06 1.62; O 0.25 1.44 -0.74; O -1.57 -0.34 -0.34; O(X) 0.46 -1.40 -0.91; H(H) 1.58 -1.31 -0.77; Cl(Y) 2.56 -0.32 0.07; Si -2.79 0.69 -0.30; Si -0.74 2.73 -0.90; Si -0.51 -2.23 -2.01; O -1.32 -1.14 -2.91; O 2.15 0.89 2.67; O -1.42 -3.30 -1.24; O 0.53 -2.96 -3.00; O 3.12 -2.15 -2.26; O 2.36 -4.00 -0.56", "rates": {"25 °C": {"log10_prefactor_per_s": 13.3, "log10_rate_once_there_per_s": 3.1, "log10_rate_at_1_bar_per_s": -2.7, "its_range_over_the_methods": [-7.7, -2.7], "free_energy_of_reaction_eV": 0.75}, "400 °C": {"log10_prefactor_per_s": 12.9, "log10_rate_once_there_per_s": 8.3, "log10_rate_at_1_bar_per_s": 1.8, "its_range_over_the_methods": [-0.4, 1.8], "free_energy_of_reaction_eV": 1.35}, "900 °C": {"log10_prefactor_per_s": 12.7, "log10_rate_once_there_per_s": 10.1, "log10_rate_at_1_bar_per_s": 3.5, "its_range_over_the_methods": [2.2, 3.5], "free_energy_of_reaction_eV": 2.11}}}}, {"cell": 3, "atoms_M_and_X": [14, 47], "chosen_for": "being typical", "outcome": "The path has 2 saddles. With the rest of the film held, the reacting atoms have no unstable vibration at the top, so their softest stands in for it, and any rate is rougher. The products' lowest form is 0.10 eV under the path's own end.", "over_the_free_gas_and_the_bare_film_eV": {"before the top": {"r²SCAN+rVV10": -0.33, "r²SCAN": -0.07, "rev-vdW-DF2": -0.26, "PBE0-D3(BJ)": -0.3}, "top": {"r²SCAN+rVV10": 1.91, "r²SCAN": 2.19, "rev-vdW-DF2": 1.94, "PBE0-D3(BJ)": 1.94}, "products": {"r²SCAN+rVV10": 1.08, "r²SCAN": 1.35, "rev-vdW-DF2": 1.09, "PBE0-D3(BJ)": 1.12}}, "barrier_eV": {"r²SCAN+rVV10": 2.24, "r²SCAN": 2.26, "rev-vdW-DF2": 2.2, "PBE0-D3(BJ)": 2.23}, "r²SCAN+rVV10": {"zero-point_energies_to_add_eV": {"before the top": 0.06, "top": 0.13, "products": 0.13}, "each_step's_start,_saddle_and_end_over_the_path's_start,_at_the_search's_settings,_eV": [[0.0, 2.28, 1.94], [1.94, 1.96, 1.51]], "bare_film": {"M's_neighbours_Å": "O 1.60, O 1.60, O 1.62, O 1.64", "X's_neighbours_Å": "Si 1.62, Si 1.63", "angles_at_X_from_M_degrees": [127], "distances_Å": {"M–X": 1.62}, "Bader_charges": {"M": 3.26, "X": -1.64}, "gap_at_Γ_eV": {"r²SCAN+rVV10": 6.28, "PBE0-D3(BJ)": 8.31}}, "before the top": {"distances_Å": {"M–X": 1.64, "M–Y": 4.09, "Y–H": 1.3, "X–H": 1.75}, "Bader_charges": {"M": 3.26, "X": -1.63, "Y": -0.39, "H": 0.37}, "Y's_neighbours_Å": "H 1.30", "gap_at_Γ_eV": {"r²SCAN+rVV10": 5.91, "PBE0-D3(BJ)": 7.74}}, "top": {"distances_Å": {"M–X": 1.99, "M–Y": 2.22, "Y–H": 2.32, "X–H": 0.98}, "Bader_charges": {"M": 3.19, "X": -1.49, "Y": -0.75, "H": 0.67}, "gap_at_Γ_eV": {"r²SCAN+rVV10": 5.47, "PBE0-D3(BJ)": 7.31}}, "products": {"distances_Å": {"M–X": 4.02, "M–Y": 2.06, "Y–H": 2.41, "X–H": 0.96}, "Bader_charges": {"M": 3.2, "X": -1.45, "Y": -0.77, "H": 0.65}, "Y's_neighbours_Å": "Si 2.06", "gap_at_Γ_eV": {"r²SCAN+rVV10": 6.22, "PBE0-D3(BJ)": 8.24}}, "atoms_about_M_at_the_top_Å": "Si(M) 0.00 0.00 0.00; O 1.26 0.95 0.40; O 0.62 -1.39 0.61; O -1.39 0.20 0.85; O(X) -0.48 -1.19 -1.52; Cl(Y) -0.43 1.42 -1.66; H(H) -0.02 -0.78 -2.28; Si -2.93 0.20 0.34; Si -2.11 -1.51 -1.93; O -3.01 -1.08 -0.68; O 1.66 3.33 -0.98; O -2.51 -0.65 -3.22; O -2.07 -3.09 -2.12; O -2.91 2.07 -3.07", "rates": {"25 °C": {"log10_prefactor_per_s": 10.6, "log10_rate_once_there_per_s": -27.3, "log10_rate_at_1_bar_per_s": -29.3, "its_range_over_the_methods": [-34.1, -29.3], "free_energy_of_reaction_eV": 1.63}, "400 °C": {"log10_prefactor_per_s": 11.2, "log10_rate_once_there_per_s": -5.6, "log10_rate_at_1_bar_per_s": -10.2, "its_range_over_the_methods": [-12.4, -10.2], "free_energy_of_reaction_eV": 2.17}, "900 °C": {"log10_prefactor_per_s": 11.4, "log10_rate_once_there_per_s": 1.8, "log10_rate_at_1_bar_per_s": -3.6, "its_range_over_the_methods": [-4.9, -3.6], "free_energy_of_reaction_eV": 2.86}}}}, {"cell": 3, "atoms_M_and_X": [22, 46], "chosen_for": "low products", "outcome": "The path has one saddle. The barrier counts from another minimum of the molecule's, which lies 0.06 eV under the path's start. With the rest of the film held, the reacting atoms have no unstable vibration at the top, so their softest stands in for it, and any rate is rougher.", "over_the_free_gas_and_the_bare_film_eV": {"before the top": {"r²SCAN+rVV10": -0.33, "r²SCAN": -0.07, "rev-vdW-DF2": -0.26, "PBE0-D3(BJ)": -0.3}, "top": {"r²SCAN+rVV10": 0.77, "r²SCAN": 1.04, "rev-vdW-DF2": 0.84, "PBE0-D3(BJ)": 0.81}, "products": {"r²SCAN+rVV10": -0.23, "r²SCAN": 0.04, "rev-vdW-DF2": 0.0, "PBE0-D3(BJ)": -0.2}}, "barrier_eV": {"r²SCAN+rVV10": 1.1, "r²SCAN": 1.1, "rev-vdW-DF2": 1.1, "PBE0-D3(BJ)": 1.11}, "r²SCAN+rVV10": {"zero-point_energies_to_add_eV": {"before the top": 0.06, "top": 0.05, "products": 0.13}, "bare_film": {"M's_neighbours_Å": "O 1.61, O 1.61, O 1.62, O 1.63", "X's_neighbours_Å": "Si 1.63, Si 1.64", "angles_at_X_from_M_degrees": [130], "distances_Å": {"M–X": 1.63}, "Bader_charges": {"M": 3.26, "X": -1.64}, "gap_at_Γ_eV": {"r²SCAN+rVV10": 6.28, "PBE0-D3(BJ)": 8.31}}, "before the top": {"distances_Å": {"M–X": 1.63, "M–Y": 3.74, "Y–H": 1.3, "X–H": 4.04}, "Bader_charges": {"M": 3.26, "X": -1.64, "Y": -0.38, "H": 0.37}, "Y's_neighbours_Å": "H 1.30", "gap_at_Γ_eV": {"r²SCAN+rVV10": 5.92, "PBE0-D3(BJ)": 7.75}}, "top": {"distances_Å": {"M–X": 1.78, "M–Y": 2.54, "Y–H": 1.73, "X–H": 1.08}, "Bader_charges": {"M": 3.22, "X": -1.57, "Y": -0.68, "H": 0.64}, "gap_at_Γ_eV": {"r²SCAN+rVV10": 5.25, "PBE0-D3(BJ)": 7.03}}, "products": {"distances_Å": {"M–X": 2.83, "M–Y": 2.04, "Y–H": 2.88, "X–H": 0.97}, "Bader_charges": {"M": 3.21, "X": -1.47, "Y": -0.76, "H": 0.66}, "Y's_neighbours_Å": "Si 2.04", "gap_at_Γ_eV": {"r²SCAN+rVV10": 6.19, "PBE0-D3(BJ)": 8.09}}, "atoms_about_M_at_the_top_Å": "Si(M) 0.00 0.00 0.00; O 0.08 0.18 -1.60; O 1.34 0.43 0.80; O 0.08 -1.59 0.39; O(X) -1.76 0.07 0.27; H(H) -1.85 1.14 0.29; Cl(Y) -0.70 2.43 0.27; Si -3.02 -1.08 0.18; O -2.35 -2.49 0.52; O -3.60 -1.17 -1.30; O -4.05 -0.49 1.26; O -3.83 2.13 1.11; Si -4.16 0.89 2.12", "rates": {"25 °C": {"log10_prefactor_per_s": 12.0, "log10_rate_once_there_per_s": -6.6, "log10_rate_at_1_bar_per_s": -8.7, "its_range_over_the_methods": [-13.2, -8.7], "free_energy_of_reaction_eV": 0.33}, "400 °C": {"log10_prefactor_per_s": 11.9, "log10_rate_once_there_per_s": 3.6, "log10_rate_at_1_bar_per_s": -1.1, "its_range_over_the_methods": [-3.1, -1.1], "free_energy_of_reaction_eV": 0.88}, "900 °C": {"log10_prefactor_per_s": 11.8, "log10_rate_once_there_per_s": 7.1, "log10_rate_at_1_bar_per_s": 1.6, "its_range_over_the_methods": [0.5, 1.6], "free_energy_of_reaction_eV": 1.59}}}}, {"cell": 3, "atoms_M_and_X": [23, 51], "chosen_for": "a low top", "outcome": "The path has one saddle. With the rest of the film held, the reacting atoms have no unstable vibration at the top, so their softest stands in for it, and any rate is rougher.", "over_the_free_gas_and_the_bare_film_eV": {"before the top": {"r²SCAN+rVV10": -0.33, "r²SCAN": -0.06, "rev-vdW-DF2": -0.25, "PBE0-D3(BJ)": -0.29}, "top": {"r²SCAN+rVV10": 0.7, "r²SCAN": 0.97, "rev-vdW-DF2": 0.72, "PBE0-D3(BJ)": 0.74}, "products": {"r²SCAN+rVV10": 0.35, "r²SCAN": 0.61, "rev-vdW-DF2": 0.44, "PBE0-D3(BJ)": 0.37}}, "barrier_eV": {"r²SCAN+rVV10": 1.02, "r²SCAN": 1.03, "rev-vdW-DF2": 0.97, "PBE0-D3(BJ)": 1.03}, "r²SCAN+rVV10": {"zero-point_energies_to_add_eV": {"before the top": 0.06, "top": 0.06, "products": 0.13}, "bare_film": {"M's_neighbours_Å": "O 1.59, O 1.63, O 1.63, O 1.64", "X's_neighbours_Å": "Si 1.64, Si 1.65", "angles_at_X_from_M_degrees": [113], "distances_Å": {"M–X": 1.64}, "Bader_charges": {"M": 3.25, "X": -1.63}, "gap_at_Γ_eV": {"r²SCAN+rVV10": 6.28, "PBE0-D3(BJ)": 8.31}}, "before the top": {"distances_Å": {"M–X": 1.65, "M–Y": 3.54, "Y–H": 1.29, "X–H": 2.75}, "Bader_charges": {"M": 3.25, "X": -1.64, "Y": -0.33, "H": 0.33}, "Y's_neighbours_Å": "H 1.29", "gap_at_Γ_eV": {"r²SCAN+rVV10": 5.99, "PBE0-D3(BJ)": 7.82}}, "top": {"distances_Å": {"M–X": 1.79, "M–Y": 2.52, "Y–H": 1.77, "X–H": 1.06}, "Bader_charges": {"M": 3.22, "X": -1.56, "Y": -0.69, "H": 0.63}, "gap_at_Γ_eV": {"r²SCAN+rVV10": 5.12, "PBE0-D3(BJ)": 6.91}}, "products": {"distances_Å": {"M–X": 3.51, "M–Y": 2.07, "Y–H": 1.93, "X–H": 0.97}, "Bader_charges": {"M": 3.2, "X": -1.48, "Y": -0.74, "H": 0.64}, "Y's_neighbours_Å": "Si 2.07", "gap_at_Γ_eV": {"r²SCAN+rVV10": 6.15, "PBE0-D3(BJ)": 8.17}}, "atoms_about_M_at_the_top_Å": "Si(M) 0.00 0.00 0.00; O 0.14 -1.56 0.26; O -0.02 1.05 1.24; O 1.51 0.30 -0.64; O(X) -0.80 0.85 -1.36; H(H) -1.79 0.70 -1.01; Cl(Y) -2.48 -0.26 0.30; Si 0.59 2.54 1.05; Si -0.07 2.33 -1.85; O 0.38 3.04 -0.48; O 1.22 1.88 -2.70; O -1.14 3.23 -2.59; O -4.09 0.53 -2.91", "rates": {"25 °C": {"log10_prefactor_per_s": 12.1, "log10_rate_once_there_per_s": -5.2, "log10_rate_at_1_bar_per_s": -7.4, "its_range_over_the_methods": [-12.0, -7.4], "free_energy_of_reaction_eV": 0.91}, "400 °C": {"log10_prefactor_per_s": 12.0, "log10_rate_once_there_per_s": 4.3, "log10_rate_at_1_bar_per_s": -0.4, "its_range_over_the_methods": [-2.5, -0.4], "free_energy_of_reaction_eV": 1.47}, "900 °C": {"log10_prefactor_per_s": 11.9, "log10_rate_once_there_per_s": 7.5, "log10_rate_at_1_bar_per_s": 2.1, "its_range_over_the_methods": [0.9, 2.1], "free_energy_of_reaction_eV": 2.17}}}}], "run_times": ["r²SCAN+rVV10 relaxation of the film alone, in VASP, 3 runs (108 atoms): 286 to 429 s each on 16 vCPUs (AMD EPYC, Intel Xeon).", "a search for the reaction's paths with the learned potential PET-MAD and D3(BJ), 3 runs (110 atoms): 5,289 to 7,010 s each on 8 vCPUs (AMD EPYC, Intel Xeon).", "r²SCAN+rVV10 search for the saddle and its two sides, in VASP, with the learned potential PET-MAD choosing the steps, 6 runs (110 atoms): 1,786 to 2,957 s each on 16 vCPUs (AMD EPYC, Intel Xeon).", "r²SCAN+rVV10 relaxation of the products, in VASP, with the learned potential PET-MAD choosing the steps, 6 runs (110 atoms): 150 to 361 s each on 16 vCPUs (AMD EPYC, Intel Xeon).", "single points in r²SCAN+rVV10, then rev-vdW-DF2, then r²SCAN, then PBE0-D3(BJ), in VASP, 22 runs (2 to 110 atoms): 176 to 2,369 s each on 16 vCPUs (AMD EPYC, Intel Xeon).", "r²SCAN+rVV10 vibrations of the reacting atoms, by finite differences, in VASP, 24 runs (108 to 110 atoms): 559 to 2,928 s each on 16 vCPUs (AMD EPYC, Intel Xeon).", "r²SCAN+rVV10 single points with no spin, opposed spins and as a triplet, in VASP, 12 runs (110 atoms): 396 to 2,199 s each on 16 vCPUs (AMD EPYC, Intel Xeon).", "r²SCAN+rVV10 relaxation of the film once the gas is taken out, in VASP, with the learned potential PET-MAD choosing the steps, 6 runs (108 atoms): 188 to 423 s each on 16 vCPUs (AMD EPYC, Intel Xeon).", "r²SCAN+rVV10 relaxation and vibrations of the free gas, in VASP (2 atoms): 303 s on 16 vCPUs (Intel Xeon)."]}